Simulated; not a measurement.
{"formula": "SrTi2Nb2O6", "space_group": "P4/mmm", "property": "electric field gradients and quadrupole couplings", "method": {"name": "r²SCAN+U (U = 1.4 eV on Ti)", "program": "dft", "known_error": "In our tests on 74 crystals, none a known magnet or with a U, 83 quadrupole couplings lay typically 10% from the measured ones, but small ones can be far off, and in four salts with nearly degenerate d orbitals Fe's Mössbauer splittings were mostly 1.6 to 3 times too large."}, "notes": ["The gradients are for atoms at rest. Vzz is the tensor's principal value of largest size. A coupling is the size of eQVzz/h, for the isotope's tabulated quadrupole moment Q (Stone, IAEA, INDC(NDS)-0833, 2021). A site's number counts its element's sites in the structure's order."], "caution": "Some of these results are doubtful; see the notes after them.", "values": {"sites": {"Sr": {"Vzz_1e21_V_per_m2": -1.24, "asymmetry": 0.0, "isotope": "87Sr", "quadrupole_coupling_size_MHz": 9.16, "highest_NQR_line_MHz": 1.53}, "Ti": {"Vzz_1e21_V_per_m2": -5.36, "asymmetry": 0.0, "isotope": "49Ti", "quadrupole_coupling_size_MHz": 32.0, "highest_NQR_line_MHz": 6.86}, "Nb": {"Vzz_1e21_V_per_m2": -5.75, "asymmetry": 0.38, "Vzz_axis": "at right angles to c", "isotope": "93Nb", "quadrupole_coupling_size_MHz": 44.5, "highest_NQR_line_MHz": 7.32}, "O1": {"Vzz_1e21_V_per_m2": -0.97, "asymmetry": 0.0, "isotope": "17O", "quadrupole_coupling_size_MHz": 0.599, "highest_NQR_line_MHz": 0.18}, "O2": {"Vzz_1e21_V_per_m2": 1.69, "asymmetry": 0.0, "isotope": "17O", "quadrupole_coupling_size_MHz": 1.04, "highest_NQR_line_MHz": 0.313}, "O3": {"Vzz_1e21_V_per_m2": -2.04, "asymmetry": 0.31, "isotope": "17O", "quadrupole_coupling_size_MHz": 1.26, "highest_NQR_line_MHz": 0.372}}}, "structure": {"cell": {"a": 4.08, "c": 8.084}, "sites": [["Sr", "1a", 0, 0, 0], ["Ti", "2h", 0.5, 0.5, 0.2365], ["Nb", "2e", 0, 0.5, 0.5], ["O", "1b", 0, 0, 0.5], ["O", "1c", 0.5, 0.5, 0], ["O", "4i", 0, 0.5, 0.2378]], "relaxed_in": "r²SCAN+U (U = 1.4 eV on Ti)", "starting_structure": "a calculated one, made by putting other elements into a structure from the Materials Project or the Crystallography Open Database and relaxing it with the learned potential PET-OMat"}, "ground_state": {"method": "r²SCAN+U", "program": "dft", "energy_above_hull_meV_per_atom": 51, "magnetic_order": "none"}, "notes_on_the_results": {"notes": ["By Löwdin's projections, Nb's d orbitals hold 3.93 electrons, and dxy + dx²−y² − (dxz + dyz)/2 − dz² is −0.88, with z along the axis of Vzz. These counts move charge from anions to cations, so they compare only between sites with like neighbours, and to about 0.03 electron. A positive imbalance makes Vzz more positive, but uneven p orbitals, which aren't counted, often outweigh it.", "At Sr, Ti, O1, O2 and O3, a coarser mesh of k-points may change the gradient by up to a quarter, or by 0.04 × 10²¹ V/m² where it is small.", "The remaining notes are on the crystal's structure and ground state.", "The crystal comes out as a metal with its U, which suits insulators: a U favours moments, and an order of charges or orbitals that would open a gap can be missed."]}, "run_times": {"this_property": ["r²SCAN+U single point with electric field gradients (11 atoms, 1,352 k-points): 11 s on 16 vCPUs (AMD EPYC).", "r²SCAN+U single point with electric field gradients (11 atoms, 648 k-points): 23 s on 4 vCPUs (AMD EPYC).", "r²SCAN+U single point (11 atoms, 648 k-points): 27 s on 4 vCPUs (AMD EPYC).", "Together these used 6.3 vCPU-minutes."]}}